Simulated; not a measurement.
{"formula": "ZrCl4", "space_group": "P2/c", "property": "relaxed structure and ground state", "method": {"name": "r²SCAN0", "program": "dft", "in_general": "The crystal is relaxed with density functional theory in a plane-wave PAW code, using r²SCAN0, a hybrid of r²SCAN with a quarter of exact exchange, with spin. DFT starts from a learned potential's guess (PET-MAD or PET-OMat) where that lies near the starting structure, and from the starting structure too where the guess goes far. A few collinear magnetic orders are tried wherever a moment survives, and the relaxation keeps the starting symmetry unless such an order lowers it. All this is at 0 K, for perfectly ordered crystals, without zero-point energy, spin–orbit coupling, a Hubbard U or long-range dispersion forces. Here r²SCAN relaxes each crystal first and searches its magnetic orders. r²SCAN0 then relaxes it again on a coarser k-mesh, and its energy is corrected to the usual mesh by the change that r²SCAN shows between the two. In HSE06, where we tested it, that leaves an error of about 2 meV per atom in an insulator, and up to 20 in a metal. Where both functionals give a crystal no moments and a gap of over 0.15 eV, and r²SCAN shows that the coarser mesh displaces its structure, that is corrected in the same way.", "caveats": ["A structure of 1931 has it as cubic. This is the accepted monoclinic one, with chains of octahedra."]}, "values": {"volume_Å3_per_atom": 29.57, "density_g_per_cm3": 2.62, "formation_energy_eV_per_atom": -2.15, "band_gap_eV": 6.05, "least_direct_gap_eV": 6.07, "magnetic_order": "none"}, "structure": {"cell": {"a": 6.52, "b": 7.613, "c": 6.274, "beta": 108.29}, "sites": [["Zr", "2e", 0, 0.161, 0.25], ["Cl", "4g", 0.2198, 0.1045, 0.9948], ["Cl", "4g", 0.2492, 0.3553, 0.4733]], "relaxed_in": "r²SCAN0", "starting_structure": "a measured one from the Crystallography Open Database", "before_relaxation": {"space_group": "P2/c", "cell": {"a": 6.361, "b": 7.407, "c": 6.256, "beta": 109.3}, "sites": [["Zr", "2e", 0, 0.1641, 0.25], ["Cl", "4g", 0.2263, 0.1076, 0.9978], ["Cl", "4g", 0.2552, 0.3629, 0.4795]]}}, "measured": ["Measured at an unlisted temperature: a = 6.361 Å, b = 7.407 Å, c = 6.256 Å and β = 109.30° (Krebs, Zeitschrift für anorganische und allgemeine Chemie 378, 263, 1970; COD 1537550). The relaxed volume is 6.3% larger. In the measured cell, the relaxed fractional coordinates put every atom within 0.08 Å of its measured place."], "notes_on_the_results": {"notes": ["Relaxed ZrCl₄: space group P2/c, 10 atoms in the primitive cell, 29.57 Å³ per atom, 2.62 g/cm³", "Neighbours: Zr has 6 Cl (2 at 2.32, 2 at 2.50 and 2 at 2.67 Å) [ZrCl₆ octahedron, uneven bonds, angles 79 to 101°]. Cl1 has 2 Zr at 2.50 and 2.67 Å (101° apart). Cl2 has 1 Zr at 2.32 Å. The shortest Zr–Zr distance is 3.98 Å.", "The strongest bonds, judged by their lengths, form chains, and the shortest contact between those is Cl–Cl at 3.83 Å.", "Formation energy: −2.150 eV per atom, from ω-Zr (space group P6/mmm; r²SCAN0 puts this form 18 meV per atom lower than hcp Zr) and Cl₂ molecules.", "Magnetism: no moments.", "r²SCAN had relaxed the crystal to 29.51 Å³ per atom.", "Band gap (r²SCAN0): 6.05 eV, indirect, from Γ to a point near k = (0.27, 0, −0.45). The least direct gap is 6.07 eV, at a point near k = (0.32, 0, −0.42). On this structure r²SCAN's gap is 4.13 eV, from Γ to the zone-boundary point k = (0.5, 0.5, 0), and its least direct gap is 4.16 eV. Here k is in the reciprocal axes of the conventional cell."]}, "run_times": {"this_calculation": ["r²SCAN single point, 3 runs (10 atoms): from 8 s (36 k-points, spin-polarised) to 21 s (144 k-points) on 4 vCPUs, summing to 37 s.", "r²SCAN relaxation (10 atoms, 36 k-points, 8 steps): 11 s on 4 vCPUs (AMD EPYC).", "r²SCAN relaxation (10 atoms, 144 k-points, 2 steps): 6 s on 16 vCPUs (AMD EPYC).", "r²SCAN0 relaxation (10 atoms, 12 k-points, 6 steps): 20 s on 16 vCPUs (AMD EPYC).", "r²SCAN single point with band energies (10 atoms, 36 k-points, bands at 86 k-points): 6 s on 16 vCPUs (AMD EPYC).", "r²SCAN single point with band energies, 2 runs (10 atoms, 36 k-points): 6 s (bands at 10 k-points) and 7 s (bands at 36 k-points) on 4 vCPUs (AMD EPYC).", "r²SCAN0 single point with band energies (10 atoms, 20 k-points, bands at 4 k-points): 10 s on 16 vCPUs (AMD EPYC).", "Together these used 15 vCPU-minutes."]}}